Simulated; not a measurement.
{"formula": "Nb4AuAl", "space_group": "Cmmm", "property": "Mössbauer parameters", "of": {"nucleus": "197Au"}, "method": {"name": "r²SCAN", "program": "dft", "known_error": "Those of linear gold(I) were 11 to 38% too small, and those of square-planar gold(III) up to 1.9 mm/s off, most of all where the measured one is near zero."}, "notes": ["Spin–orbit coupling is left out, which can move the gradients at and beside Au. In our tests it moved some heavy elements' by next to nothing, and Bi's in Bi₂Se₃ by over half.", "The line was fitted to shifts from −1.47 to +2.45 mm/s, so one outside that range may be further off."], "structure": {"cell": {"a": 3.469, "b": 13.834, "c": 4.348}, "sites": [["Nb", "4i", 0, 0.3339, 0], ["Nb", "4j", 0, 0.1657, 0.5], ["Au", "2a", 0, 0, 0], ["Al", "2c", 0.5, 0, 0.5]], "relaxed_in": "r²SCAN", "starting_structure": "a guess, made by putting other elements into another crystal's structure, and relaxing or resizing it with learned potentials"}, "values": {"sites": {"Au": {"isomer_shift_mm_per_s": null, "quadrupole_splitting_mm_per_s": 3.06, "Vzz_1e21_V_per_m2": 27.1, "asymmetry": 0.63, "Vzz_axis": "along a"}}}, "ground_state": {"method": "r²SCAN", "program": "dft", "energy_above_hull_meV_per_atom": 16, "magnetic_order": "none"}, "notes_on_the_results": {"notes": ["The parameters are for atoms at rest. Velocities are for the γ ray of 77.3 keV. The splitting has the sign of eQVzz, for the ground level's tabulated quadrupole moment Q of +547 mb (Stone, IAEA, INDC(NDS)-0833, 2021).", "At Au the isomer shift comes out as +4.33 mm/s.", "By Löwdin's projections in the DFT code, Au's d orbitals hold 9.49 electrons, and dxy + dx²−y² − (dxz + dyz)/2 − dz² is −0.04, with z along the axis of Vzz. These counts move charge from anions to cations, so they compare only between sites with like neighbours, and to about 0.03 electron. A positive imbalance makes Vzz more positive, but uneven p orbitals, which aren't counted, often outweigh it.", "The isomer shift is against a source in Pt, from the density at the nucleus by a straight line that is fitted to the measured shifts of 12 sites. It misses those by nearly a fifth of their range, so the shift isn't given as a value."]}, "run_times": {"this_property": ["r²SCAN single point with electric field gradients (6 atoms, 3,840 k-points): 1.8 min on 4 vCPUs (Intel Xeon).", "r²SCAN single point with electric field gradients on a coarser k-mesh as a check (6 atoms, 1,728 k-points): 34 s on 4 vCPUs (Intel Xeon).", "r²SCAN single point (6 atoms, 900 k-points): 21 s on 4 vCPUs (AMD EPYC).", "Together these used 11 vCPU-minutes."]}}